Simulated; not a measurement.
{"formula": "Ni2PtSb6", "space_group": "P-31m", "property": "Bader charges", "method": {"name": "r²SCAN, with Bader's analysis of the density", "program": "our DFT code", "known_error": "In our tests on over 100 crystals, our DFT code's and VASP's mean charges of an element differed by 0.01 e in the median, and by about 0.3 e at most, in perchlorates, where our DFT code's match a calculation with all the electrons."}, "notes": ["A Bader charge is not an oxidation state: in a salt it's usually smaller, and in an alloy it also counts how the atoms share the space.", "Our own script averages the atoms' charges, and gives any maximum of the density on a bond between two like atoms of a non-metal or metalloid to those atoms.", "Electrons between the atoms, as in an electride, count as an atom's unless the density has a maximum there.", "The values leave out spin–orbit coupling."], "values": {"mean_charges_e": {"Ni": -0.35, "Pt": -0.86, "Sb": 0.26}, "mean_basin_volumes_Å3": {"Ni": 13.8, "Pt": 24.0, "Sb": 24.5}}, "structure": {"cell": {"a": 6.673, "c": 5.148}, "sites": [["Ni", "2c", "1/3", "2/3", 0], ["Pt", "1b", 0, 0, 0.5], ["Sb", "6k", 0.3617, 0, 0.2635]], "relaxed_in": "r²SCAN", "starting_structure": "a calculated one from the Alexandria database"}, "ground_state": {"method": "r²SCAN", "program": "our DFT code", "energy_above_hull_meV_per_atom": 40, "magnetic_order": "none"}, "run_times": {"this_property": ["Our DFT code, r²SCAN single point with Bader charges (9 atoms, 640 k-points): 41 s on 4 vCPUs (AMD EPYC)."]}}